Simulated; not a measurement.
{"formula": "Fe2Co8Rh", "space_group": "C2/m", "property": "relaxed structure and formation energy", "method": {"name": "r²SCAN", "program": "dft", "known_error": "On magnetic metals in our tests, it missed measured formation enthalpies by 0.08 eV per atom and volumes by 2% on average. Its competing phases and elements may have used any of our builds. Put on one zero, their energies agreed within 0.13 meV per atom in nine of ten, but about one magnetic run in fifty ended in another state."}, "notes": ["A learned potential took the relaxation's first steps, and DFT finished it. No distortion of lower symmetry was looked for, except any that an order of spins or orbitals brings, so the crystal may be unstable against one.", "The hull is built from a list of measured and predicted phases of these elements, in the same method. Most of those were relaxed by a learned potential and then loosely by DFT, which in a few left the potential's cell as it was.", "In our tests the cohesive energies of 22 transition metals missed by 0.4 eV per atom on average, and a compound carries its elements' errors in proportion.", "The states at the Fermi level are averaged over about 0.1 eV.", "A label such as Co1 counts that element's sites, in the structure's order.", "The formation energy is relative to ferromagnetic bcc Fe, ferromagnetic fcc Co (lower in r²SCAN than its usual form) and fcc Rh.", "Our list of phases has no other structure of this formula, so none was compared.", "r²SCAN puts the magnetic metals Cr, Fe and Co too low in energy beside many of their compounds, so one that has been made can seem unstable, most of all where that element is among its competing phases. In our tests, the formation energies of CoSb, Co₂P, Zr₂Co, HfCo₂, FeGe, FeSi and Cr₃Si lay about 0.1 to 0.2 eV per atom above measured ones, but those of Pt's alloys with Cr or Fe (CrPt₃, FePt, FePt₃ and Fe₃Pt) lay about as far below.", "The calculation leaves out spin–orbit coupling, which is strong on Rh, and can change or remove the moments, and with them the order and any gap.", "r²SCAN can give a metal moments that are too large, or that the real one lacks, and can choose the wrong order."], "structure": {"cell": {"a": 16.439, "b": 2.548, "c": 6.184, "beta": 104.42}, "sites": [["Fe", "4i", 0.2756, 0, 0.192], ["Co", "4i", 0.0896, 0, 0.7198], ["Co", "4i", 0.1808, 0, 0.4447], ["Co", "4i", 0.3606, 0, 0.9117], ["Co", "4i", 0.4526, 0, 0.6305], ["Rh", "2a", 0, 0, 0]], "relaxed_in": "r²SCAN", "before_relaxation": {"source": "a calculated one from the Alexandria database", "space_group": "C2/m", "cell": {"a": 16.521, "b": 2.551, "c": 6.198, "beta": 104.85}, "sites": [["Fe", "4i", 0.2753, 0, 0.1899], ["Co", "4i", 0.0905, 0, 0.7222], ["Co", "4i", 0.1811, 0, 0.4484], ["Co", "4i", 0.36, 0, 0.9084], ["Co", "4i", 0.4523, 0, 0.6264], ["Rh", "2a", 0, 0, 0]]}}, "values": {"formation_energy_eV_per_atom": 0.013, "energy_above_hull_meV_per_atom": 99, "cohesive_energy_eV_per_atom": 4.77, "band_gap_eV": 0.0, "states_at_fermi_level_per_eV_per_atom": 0.72, "unenhanced_sommerfeld_coefficient_mJ_per_K2_per_mol_of_atoms": 1.69, "density_g_per_cm3": 9.08, "volume_Å3_per_atom": 11.4, "magnetic_order": "ferromagnetic", "kind_of_order_is_decided_in_this_method": true, "net_moment_μB_per_formula_unit": 21.25, "dimensions_of_bonding": 3, "is_polar": false, "nearest_neighbours_Å": {"Co–Co": 2.46, "Fe–Co": 2.47, "Co–Rh": 2.54}, "neighbours": {"Fe": "8 Co at 2.47 to 2.53 Å and 4 Fe (2 at 2.55 and 2 at 2.64 Å) [cuboctahedron]", "Co1": "9 Co at 2.46 to 2.56 Å, 2 Fe at 2.50 Å and 1 Rh at 2.54 Å [cuboctahedron]", "Co2": "3 Fe (1 at 2.47 and 2 at 2.53 Å) and 9 Co at 2.48 to 2.55 Å [cuboctahedron]", "Co3": "3 Fe (1 at 2.48 and 2 at 2.52 Å), 7 Co at 2.49 to 2.57 Å and 2 Rh at 2.56 Å [cuboctahedron]", "Co4": "10 Co at 2.46 to 2.57 Å and 2 Rh at 2.56 Å [cuboctahedron]", "Rh": "10 Co (2 at 2.54 and 8 at 2.56 Å) and 2 Rh at 2.55 Å [cuboctahedron]"}, "lowest_mixture_of_other_formulas": [{"formula": "Fe3Co4", "space_group": "I4/mmm", "share_of_atoms": 0.424, "formation_energy_eV_per_atom": -0.189, "structure_is_from": "Alexandria"}, {"formula": "Co", "share_of_atoms": 0.379}, {"formula": "Co7Rh6", "space_group": "R-3m", "share_of_atoms": 0.197, "formation_energy_eV_per_atom": -0.029, "structure_is_from": "our own calculations"}], "energy_above_that_mixture_meV_per_atom": 99}, "run_times": {"relaxation_and_ground_state": ["The learned potential PET-OMat, first guess at the structure, which DFT may not use (11 atoms): 9 s on 4 vCPUs (Intel Xeon).", "r²SCAN single point, 2 runs (11 atoms): 21 s (320 k-points, light settings) and 23 s (80 k-points, spin-polarised) on 4 vCPUs (Intel Xeon).", "r²SCAN single point, 48 runs (spin-polarised): from 7 s (11 atoms, 320 k-points, light settings) to 49 s (22 atoms, 364 k-points) on 16 vCPUs, summing to 18 min.", "r²SCAN relaxation, 3 runs (spin-polarised): from 21 s (11 atoms, 405 k-points, 6 steps) to 70 s (22 atoms, 160 k-points, 7 steps) on 16 vCPUs (AMD EPYC), summing to 2.4 min.", "r²SCAN single point with band energies, 2 runs (11 atoms, 784 k-points, spin-polarised): 24 s (bands at 248 k-points) and 31 s (bands at 249 k-points) on 16 vCPUs (AMD EPYC).", "Together these used 5.7 vCPU-hours."]}}